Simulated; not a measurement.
{"formula": "C12H14N4", "space_group": "P-1", "property": "band gap", "method": {"name": "HSE06, without phonons or spin–orbit coupling, but for the values that name the coupling", "program": "dft", "known_error": ""}, "notes": ["Coordinates of k are in the reciprocal axes of the conventional cell."], "values": {"band_gap_eV": 3.2, "gap_type": "indirect", "valence_top_at": "zone-boundary point k = (0.5, −0.5, 0.5)", "conduction_bottom_at": "zone-boundary point k = (0, 0.5, −0.5)", "least_direct_gap_eV": 3.34, "least_direct_gap_at": "zone-boundary point k = (0.5, −0.5, 0.5)", "band_gap_with_spin_orbit_eV": 3.2}, "structure": {"cell": {"a": 4.797, "b": 5.087, "c": 10.033, "alpha": 105.15, "beta": 93.02, "gamma": 93.26}, "sites": [["C", "2i", 0.0292, 0.3601, 0.1009], ["C", "2i", 0.1778, 0.7276, 0.0054], ["C", "2i", 0.2093, 0.5899, 0.108], ["C", "2i", 0.2409, 0.0542, 0.6313], ["C", "2i", 0.259, 0.34, 0.6035], ["C", "2i", 0.4281, 0.6873, 0.2211], ["H", "2i", 0.0485, 0.249, 0.1791], ["H", "2i", 0.0314, -0.0034, 0.6575], ["H", "2i", 0.0696, 0.4466, 0.6299], ["H", "2i", 0.2908, 0.8945, 0.5407], ["H", "2i", 0.2947, 0.3329, 0.496], ["H", "2i", 0.3172, 0.9041, 0.0089], ["H", "2i", 0.4929, 0.3144, 0.2647], ["N", "2i", 0.4457, 0.07, 0.748], ["N", "2i", 0.5003, 0.5228, 0.3036]], "relaxed_in": "r²SCAN+rVV10", "starting_structure": "a measured one from the Crystallography Open Database"}, "ground_state": {"method": "r²SCAN+rVV10", "program": "dft", "energy_above_hull_meV_per_atom": 167, "band_gap_eV": 2.35, "magnetic_order": "none"}, "notes_on_the_results": {"notes": ["Spin–orbit coupling doesn't change the gap in r²SCAN on this structure, and so is taken not to change HSE06's."]}, "run_times": {"this_property": ["HSE06 single point with band energies (30 atoms, 50 k-points, bands at 6 k-points): 20 s on 16 vCPUs (AMD EPYC).", "r²SCAN single point, 2 runs (30 atoms): 4 s (50 k-points) and 10 s (168 k-points) on 16 vCPUs (AMD EPYC).", "r²SCAN single point with band energies, 2 runs (30 atoms, 50 k-points): 7 s (bands at 29 k-points) and 8 s (bands at 156 k-points) on 16 vCPUs (AMD EPYC).", "r²SCAN+SOC single point with band energies (30 atoms, 50 k-points, with a search for the band edges over many further k-points): 12 s on 16 vCPUs (AMD EPYC).", "Together these used 16 vCPU-minutes.", "Of these, the runs added for a study of the band edges with spin–orbit coupling (methods run: r²SCAN, r²SCAN+SOC) used 11 vCPU-minutes.", "A calculation may also rest on runs that weren't added for it."]}}